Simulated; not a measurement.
{"formula": "Ca4PrO(BO3)3", "space_group": "Cm", "property": "relaxed structure and ground state", "method": {"name": "r²SCAN0", "program": "our DFT code", "in_general": "The crystal is relaxed with density functional theory in our DFT code, a plane-wave PAW code, using r²SCAN0, a hybrid of r²SCAN with a quarter of exact exchange, with spin. DFT starts from a learned potential's guess (PET-MAD or PET-OMat) where that lies near the starting structure, and from the starting structure too where the guess goes far. A few collinear magnetic orders are tried wherever a moment survives, and the relaxation keeps the starting symmetry unless such an order lowers it. All this is at 0 K, for perfectly ordered crystals, without zero-point energy, spin–orbit coupling, a Hubbard U or long-range dispersion forces. Here r²SCAN relaxes each crystal first and searches its magnetic orders. r²SCAN0 then relaxes it again on a coarser k-mesh, and its energy is corrected to the usual mesh by the change that r²SCAN shows between the two. In HSE06, where we tested it, that leaves an error of about 2 meV per atom in an insulator, and up to 20 in a metal. Where both functionals give a crystal no moments and a gap of over 0.15 eV, and r²SCAN shows that the coarser mesh displaces its structure, that is corrected in the same way.", "caveats": ["Holding 4f in the core can leave false steps in formation energy against La and Lu, which keep it in the valence. We haven't measured them in r²SCAN0. A frozen 4f shell overstates the lanthanides' contraction. In our r²SCAN tests against measured cells, insulators' volumes were typically 2% too large with Pr or Nd and 1 to 2% too small with Dy to Tm, against 0.5% too large with Y, La or Lu.", "Pr's filled 4f level can really lie above the anions' bands, and narrow the gap greatly. Pr₂O₃'s measured optical gap is 3.9 eV (quoted by Boust et al., arXiv:2110.00400), while in our test HSE06 gave 5.3 with that shell frozen.", "Our PAW files hold the 4f electrons of Pr in the core, as those of a trivalent ion, so its 4f moments and levels are left out unless a method treats that shell by name."]}, "notes": ["Pr is calculated as trivalent, with its 4f electrons held in the core, so their moment and levels are left out. Its PAW file is pslibrary's, regenerated by Quantum ESPRESSO 7.5's atomic code with an added f projector that was set by agreement with VASP."], "structure": {"cell": {"a": 8.111, "b": 15.949, "c": 3.605, "beta": 101.44}, "sites": [["Ca", "4b", 0, 0.1138, 0], ["Ca", "4b", 0.1276, 0.3183, 0.3359], ["Pr", "2a", 0.3554, 0, 0.6674], ["B", "2a", 0.7398, 0, 0.3752], ["B", "4b", 0.3122, 0.1953, 0.7569], ["O", "2a", 0.1751, 0, 0.085], ["O", "2a", 0.5674, 0, 0.2776], ["O", "4b", 0.159, 0.8307, 0.5586], ["O", "4b", 0.3247, 0.4253, 0.4237], ["O", "4b", 0.3237, 0.2699, 0.9459], ["O", "4b", 0.4532, 0.1468, 0.7606]], "relaxed_in": "r²SCAN0", "starting_structure": "a measured one from the Crystallography Open Database", "before_relaxation": {"space_group": "Cm", "cell": {"a": 8.177, "b": 16.157, "c": 3.629, "beta": 101.4}, "sites": [["Ca", "4b", 0, 0.1137, 0], ["Ca", "4b", 0.1243, 0.3187, 0.3302], ["Pr", "2a", 0.3552, 0, 0.6677], ["B", "2a", 0.7386, 0, 0.3763], ["B", "4b", 0.3105, 0.1943, 0.755], ["O", "2a", 0.1802, 0, 0.0821], ["O", "2a", 0.5646, 0, 0.2779], ["O", "4b", 0.1572, 0.8301, 0.5591], ["O", "4b", 0.3236, 0.4261, 0.4243], ["O", "4b", 0.3249, 0.2696, 0.948], ["O", "4b", 0.4513, 0.1459, 0.7547]]}}, "values": {"volume_Å3_per_atom": 12.7, "density_g_per_cm3": 3.59, "formation_energy_eV_per_atom": -3.24, "band_gap_eV": 7.17, "least_direct_gap_eV": 7.17, "magnetic_order_without_4f_moments": "none"}, "measured": ["Measured at an unlisted temperature: a = 8.177 Å, b = 16.157 Å, c = 3.629 Å and β = 101.40° (Yu et al., CrystEngComm, 2013; COD 7209847). The relaxed volume is 2.8% smaller. In the measured cell, the relaxed fractional coordinates put every atom within 0.06 Å of its measured place."], "notes_on_the_results": {"notes": ["Relaxed Ca₄PrO(BO₃)₃: space group Cm, 18 atoms in the primitive cell, 12.70 Å³ per atom, 3.59 g/cm³", "Neighbours: Ca1 has 6 O at 2.29 to 2.41 Å [CaO₆ octahedron, angles 80 to 99°]. Ca2 has 8 O (6 at 2.32 to 2.56 and 2 at 2.94 Å). Pr has 6 O at 2.30 to 2.51 Å [PrO₆ octahedron, angles 75 to 105°; 2 more O at 3.12 Å]. B1 and B2 have 3 O at 1.37 to 1.38 Å. O1 has 2 Ca at 2.29 Å and 2 Pr at 2.30 and 2.31 Å. O2 has 1 B at 1.37 Å, 2 Pr at 2.43 and 2.51 Å and 2 Ca at 2.94 Å. O3 and O4 have 1 B at 1.37 Å and 3 Ca at 2.32 to 2.51 Å. O5 has 1 B at 1.37 Å and 4 Ca (3 at 2.33 to 2.56 and 1 at 2.94 Å). O6 has 1 B at 1.38 Å, 2 Ca at 2.33 and 2.35 Å and 1 Pr at 2.47 Å. The shortest Ca–B distance is 2.74 Å, Ca–Ca 3.56 Å, Pr–Pr 3.61 Å and Ca–Pr 3.80 Å.", "Formation energy: −3.240 eV per atom, from fcc Ca (space group Fm-3m), double hcp Pr (space group P6_3/mmc), α-rhombohedral B (space group R-3m) and O₂ molecules.", "Holding 4f in the core can leave false steps in formation energy against La and Lu, which keep it in the valence. We haven't measured them in r²SCAN0. A frozen 4f shell overstates the lanthanides' contraction. In our r²SCAN tests against measured cells, insulators' volumes were typically 2% too large with Pr or Nd and 1 to 2% too small with Dy to Tm, against 0.5% too large with Y, La or Lu. Pr's filled 4f level can really lie above the anions' bands, and narrow the gap greatly. Pr₂O₃'s measured optical gap is 3.9 eV (quoted by Boust et al., arXiv:2110.00400), while in our test HSE06 gave 5.3 with that shell frozen.", "Magnetism: no moments. Pr's 4f moment is left out, since its 4f electrons are held in the core.", "r²SCAN had relaxed the crystal to 12.83 Å³ per atom.", "Band gap (r²SCAN0): 7.17 eV, direct, at Γ. On this structure r²SCAN's gap is 5.01 eV, from Γ to a point near k = (0.43, 0.08, 0), and its least direct gap is 5.02 eV. Here k is in the reciprocal axes of the conventional cell."]}, "run_times": {"this_calculation": ["The learned potential PET-OMat, first guess at the structure, which DFT may not use (18 atoms): 13 s on 4 vCPUs (AMD EPYC).", "Our DFT code, r²SCAN single point, 2 runs (18 atoms): 10 s (15 k-points) and 22 s (48 k-points, spin-polarised) on 4 vCPUs (AMD EPYC).", "Our DFT code, r²SCAN single point, 2 runs (18 atoms, 192 k-points): 9 to 12 s each on 16 vCPUs (AMD EPYC).", "Our DFT code, r²SCAN relaxation (18 atoms, 48 k-points, 6 steps): 11 s on 16 vCPUs (AMD EPYC).", "Our DFT code, r²SCAN0 relaxation (18 atoms, 15 k-points, 7 steps): 6.2 min on 16 vCPUs (Intel Xeon).", "Our DFT code, r²SCAN single point with band energies (18 atoms, 48 k-points, bands at 94 k-points): 28 s on 16 vCPUs (Intel Xeon).", "Our DFT code, r²SCAN single point with band energies, 2 runs (18 atoms, 48 k-points): 19 s (bands at 21 k-points) and 22 s (bands at 15 k-points) on 4 vCPUs (AMD EPYC).", "Our DFT code, r²SCAN0 single point with band energies (18 atoms, 24 k-points, bands at 1 k-point): 50 s on 16 vCPUs (AMD EPYC).", "Together these used 2.2 vCPU-hours."]}}